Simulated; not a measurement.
{"material": "amorphous C₅₉H₂₀Si₁₁O₁₀ at 2.711 g/cm³", "nominal_atomic_percent": {"C": 59.0, "H": 20.0, "O": 10.0, "Si": 11.0}, "how_its_cells_were_made": "Learned potentials (NEPs) cooled 6 melts of about 118 atoms (starting temperature 4000 K) at 35 to 140 K/ps, at the stated density. Of several coolings of each, the amorphous one of lowest energy was annealed by the learned potential PET-MAD. The amorphous ones were 5 from NEP89. VASP, in r²SCAN+rVV10 without spin, then relaxed each glass's atoms at 0 K. Springs hindered gas molecules from forming while it was hot, and O from bonding to C or H. The density is an input. So fast a quench leaves far more dangling bonds than a real film has, and the composition may really crystallise or unmix.", "remarks": ["Some of these results are doubtful; see the notes after them."], "cell": "Number 3 of 5. One cell's values scatter about the glass's.", "atoms_in_the_cell": {"C": 70, "H": 24, "O": 12, "Si": 13}, "structure": {"method": "A learned potential's quench, last relaxed in r²SCAN+rVV10 by our DFT code.", "cubic_cell_side_angstrom": 9.55, "positions_angstrom": {"C": [[6.14, 1.52, 6.9], [2.14, 4.64, 2.52], [8.07, 4.49, 4.63], [0.85, 3.75, 7.26], [6.88, 5.12, 6.73], [8.29, 7.61, 8.07], [9.32, 4.39, 6.68], [6.34, 5.79, 0.4], [7.6, 2.29, 3.42], [7.14, 6.99, 0.71], [4.44, 1.7, 8.52], [6.22, 8.69, 7.48], [8.69, 2.3, 8.24], [1.55, 4.59, 0.14], [4.47, 4.25, 2.54], [8.07, 4.47, 7.37], [9.3, 4.54, 5.29], [9.33, 3.89, 2.55], [8.33, 7.02, 9.41], [8.68, 1.33, 9.44], [7.74, 3.46, 8.19], [2.74, 6.66, 0.93], [6.02, 3.44, 0.41], [3.37, 3.65, 7.37], [8.55, 0.13, 6.9], [5.69, 4.52, 7.53], [0.63, 3.6, 0.19], [5.4, 0.25, 6.71], [7.22, 1.99, 6.04], [5.75, 2.14, 8.0], [2.37, 5.12, 1.15], [2.11, 4.31, 5.34], [6.52, 9.14, 3.11], [4.22, 6.87, 1.05], [0.93, 4.42, 4.59], [0.92, 4.39, 3.16], [4.51, 4.16, 6.75], [5.78, 7.86, 2.83], [6.95, 4.66, 2.5], [8.51, 1.6, 6.81], [4.37, 8.26, 4.98], [4.06, 0.79, 7.34], [3.31, 4.39, 4.65], [5.66, 4.42, 3.2], [6.91, 4.51, 0.97], [8.02, 3.81, 3.29], [0.51, 2.91, 8.4], [5.69, 4.57, 4.62], [4.5, 4.48, 5.37], [6.19, 8.16, 0.48], [5.24, 9.47, 5.24], [5.52, 8.09, 8.67], [9.39, 3.19, 1.31], [6.9, 4.78, 5.27], [7.78, 1.56, 2.26], [3.29, 4.46, 3.26], [7.67, 9.06, 7.96], [4.92, 5.8, 0.63], [7.0, 9.36, 0.74], [2.12, 3.82, 6.68], [7.72, 0.26, 9.25], [4.96, 7.32, 3.96], [6.96, 1.59, 4.56], [5.07, 8.03, 1.48], [6.47, 0.18, 4.38], [8.57, 2.08, 1.18], [3.54, 2.96, 8.7], [9.46, 6.52, 0.3], [7.14, 0.29, 2.07], [6.3, 3.4, 8.47]], "H": [[0.06, 2.17, 4.69], [4.1, 2.46, 4.97], [9.55, 9.35, 7.12], [9.3, 7.62, 7.7], [4.51, 1.18, 9.48], [7.93, 4.44, 0.62], [4.53, 8.54, 8.78], [7.15, 3.05, 6.03], [0.01, 6.09, 1.29], [9.36, 1.97, 6.28], [6.19, 2.46, 0.83], [2.6, 2.63, 9.08], [3.38, 8.58, 4.65], [1.22, 6.05, 7.58], [2.51, 6.88, 9.43], [7.58, 7.38, 5.39], [0.77, 6.58, 9.22], [5.63, 6.68, 4.52], [4.53, 8.97, 1.44], [4.19, 6.66, 3.56], [8.29, 9.26, 5.93], [1.85, 4.91, 8.71], [3.8, 1.54, 6.58], [1.22, 2.09, 8.31]], "O": [[2.07, 1.44, 1.11], [2.87, 8.99, 2.54], [0.15, 9.33, 4.06], [8.42, 7.1, 3.51], [2.68, 7.9, 7.21], [0.62, 8.84, 1.35], [4.44, 1.45, 2.68], [1.69, 0.56, 6.02], [1.57, 9.54, 8.62], [0.58, 7.3, 5.63], [1.38, 7.12, 3.25], [2.12, 1.62, 3.72]], "Si": [[0.83, 0.58, 0.38], [0.18, 7.72, 4.13], [2.88, 1.04, 2.44], [4.97, 1.54, 4.25], [5.27, 6.2, 8.33], [1.83, 6.57, 6.38], [0.96, 1.05, 4.66], [1.83, 7.9, 1.93], [7.22, 6.62, 2.52], [7.08, 7.11, 6.72], [4.03, 6.99, 6.36], [2.47, 9.52, 7.3], [4.24, 4.07, 0.67]]}}, "density": {"method": "It's an input.", "g_per_cm3": 2.71}, "pressure": {"method": "The static pressure at that density, in r²SCAN+rVV10 by our DFT code.", "known_error": "It was within 1.5 GPa of VASP's in 19 films. It depends on the quench, and isn't a prediction of a deposited film's stress.", "caution": "Some of these results are doubtful; see the notes after them.", "gpa": 13.7, "notes_on_the_results": {"caution": ["At this density the quenched network is strongly compressed, so the values below aren't those of a film that is free of stress."]}}, "thermal_conductivity": {"method": "Calculated by the harmonic theory of Allen and Feldman, in r²SCAN+rVV10 without spin, by our plane-wave PAW DFT code. That relaxed the cell's atoms again at its volume, to 0.003 eV/Å, and found its force constants by perturbation theory, at 500 eV and the k-point (¼, ¼, ¼). They were interpolated to 4×4×4 wavevectors. The long-ranged forces of the Born charges are left out in this cell, where the filled and empty levels at that k-point, which may be a defect's, lie within 0.5 eV, and the levels there are smeared by 0.05 eV. A mode's diffusivity sums its couplings to the others by the heat flux, and we gave that sum's delta function a Gaussian's standard deviation of 2.4 meV, which is four spacings of the lower half of the modes. The modes have Bose–Einstein statistics, and the structure is frozen at every temperature. Anharmonicity, the long free paths of sound waves, any electrons' heat and a film's interfaces are left out.", "known_error": "It failed its check, and can read far too low. For 17 films of silicon nitride, silicon and carbon at room temperature, it gave a median 0.7 of the measured value, and 0.4 to 1.0 for eight in ten. It told them apart no better than one constant does. Hydrogenated silicon came out at a third of the measured value, and a bulk diamond-like carbon at under a tenth. Three carbon films read 0.8 to 1.5 at room temperature, and 0.4 to 0.9 at 100 K.", "cautions": ["Some of these results are doubtful; see the notes after them."], "at_300_k_w_per_m_k": 1.41, "along_x_y_and_z_at_300_k_w_per_m_k": [1.67, 0.941, 1.63], "by_temperature_w_per_m_k": {"100 K": 0.411, "150 K": 0.706, "200 K": 0.979, "250 K": 1.22, "300 K": 1.41, "400 K": 1.71, "500 K": 1.91, "600 K": 2.05}, "notes_on_the_results": {"cautions": ["In this cell, halving or doubling the Gaussian changes the value at 100 K by 15%."]}}, "notes_on_the_results": {"remarks": ["1 of the 6 melts ended with crystallites or stacked layers, and is left out."]}, "run_times": ["r²SCAN+rVV10 relaxation, perturbation theory and Allen–Feldman sums in our DFT code (119 atoms): 526 s on 16 vCPUs (AMD EPYC)."]}